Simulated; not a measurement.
{"formula": "Sr7Cu44As23", "space_group": "Fm-3m", "property": "Bader charges", "method": {"name": "r²SCAN, with Bader's analysis of the density", "program": "our DFT code", "known_error": "In our tests on over 100 crystals, our DFT code's and VASP's mean charges of an element differed by 0.01 e in the median, and by about 0.3 e at most, in perchlorates, where our DFT code's match a calculation with all the electrons."}, "notes": ["Sites are numbered by element in the order of the structure's list, and are given only where an element's atoms differ by 0.05 e or more.", "A Bader charge is not an oxidation state: in a salt it's usually smaller, and in an alloy it also counts how the atoms share the space.", "Our own script averages the atoms' charges, and gives any maximum of the density on a bond between two like atoms of a non-metal or metalloid to those atoms.", "Electrons between the atoms, as in an electride, count as an atom's unless the density has a maximum there."], "structure": {"cell": {"a": 16.662}, "sites": [["Sr", "4a", 0, 0, 0], ["Sr", "24e", 0.245, 0, 0], ["Cu", "32f", 0.4109, 0.4109, 0.4109], ["Cu", "48h", 0, 0.1819, 0.1819], ["Cu", "96k", 0.1373, 0.1373, 0.2546], ["As", "4b", 0.5, 0.5, 0.5], ["As", "8c", 0.25, 0.25, 0.25], ["As", "32f", 0.1113, 0.1113, 0.1113], ["As", "48i", 0.5, 0.1724, 0.1724]], "relaxed_in": "r²SCAN", "starting_structure": "a measured one from the Crystallography Open Database"}, "values": {"mean_charges_e": {"Sr": 1.4, "Cu": 0.17, "As": -0.75}, "charges_of_unlike_sites_e": {"As1": -0.55, "As2": -0.53, "As3": -0.82, "As4": -0.75}, "mean_basin_volumes_Å3": {"Sr": 17.7, "Cu": 12.6, "As": 20.8}}, "ground_state": {"method": "r²SCAN", "program": "our DFT code", "energy_above_hull_meV_per_atom": 7, "magnetic_order": "none"}, "run_times": {"this_property": ["Our DFT code, r²SCAN single point with Bader charges (74 atoms, 5×5×5 k-mesh): 3.1 min on 16 vCPUs (Intel Xeon)."]}}